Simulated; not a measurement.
{"formula": "C6H10EuN3O11P2", "space_group": "C2/c", "property": "band gap", "method": {"name": "HSE06, without phonons or spin–orbit coupling", "program": "dft", "known_error": "We have no test on trivalent europium, whose empty 4f level may set the gap, and in our tests on three chalcogenides of divalent europium, whose gaps start from 4f levels, HSE06 was 1 to 1.5 eV narrower than the measured gap."}, "notes": ["Whether the gap is direct is judged in the zone of the magnetic cell, which is twice as large as the crystal's primitive cell and folds its bands.", "HSE06 with spin–orbit coupling isn't set up here for magnets.", "Spin–orbit coupling, which is left out, splits a partly filled f shell, and may change this gap markedly.", "The remaining notes are on the crystal's structure and ground state.", "r²SCAN puts Eu's filled 4f levels too high, which narrows the gap of a compound of divalent Eu or closes it, and its volume can be 5% too small. It also binds trivalent Eu too weakly, by about 0.6 eV for each Eu atom beyond its usual error, in our test against measurement.", "r²SCAN+rVV10 can choose the wrong magnetic order, or give one to a crystal that really has none."], "caution": "The crystal's structure or ground state is in some doubt; see the notes after the results.", "structure": {"cell": {"a": 13.621, "b": 10.702, "c": 9.959, "beta": 108.31}, "sites": [["Eu", "4e", 0, 0.1346, 0.25], ["C", "8f", 0.1416, 0.2377, 0.9236], ["C", "8f", 0.1796, 0.2555, 0.697], ["C", "8f", 0.1815, 0.2365, 0.0815], ["P", "8f", 0.1549, 0.0999, 0.6197], ["O", "4e", 0, 0.5371, 0.25], ["O", "8f", 0.0649, 0.3609, 0.3462], ["O", "8f", 0.0772, 0.0354, 0.6741], ["O", "8f", 0.1166, 0.2244, 0.1447], ["O", "8f", 0.1294, 0.1144, 0.4618], ["O", "8f", 0.2386, 0.4723, 0.3188], ["N", "4e", 0, 0.4223, 0.25], ["N", "8f", 0.2182, 0.2507, 0.8511], ["H", "8f", 0.0871, 0.3157, 0.8932], ["H", "8f", 0.0976, 0.1513, 0.89], ["H", "8f", 0.1084, 0.3103, 0.6644], ["H", "8f", 0.1822, 0.4353, 0.3476], ["H", "8f", 0.2364, 0.3027, 0.6583]], "relaxed_in": "r²SCAN+rVV10", "starting_structure": "a measured one from the Crystallography Open Database"}, "values": {"band_gap_eV": 2.99, "gap_type": "direct", "least_direct_gap_eV": 2.99, "band_gap_with_spin_orbit_eV": null}, "ground_state": {"method": "r²SCAN+rVV10", "program": "dft", "energy_above_hull_meV_per_atom": 301, "band_gap_eV": 0.59, "magnetic_order": "antiferromagnetic"}, "notes_on_the_results": {"notes": ["The remaining notes are on the crystal's structure and ground state.", "Its Eu has a moment of about 6 μB, which marks it as trivalent, or nearly so. The real trivalent ion has no moment in its ground state, since its orbital moment, which is left out here, cancels its spin. r²SCAN+rVV10 also puts its one empty majority-spin 4f level at or just above the Fermi level, which closes any real gap or makes it far too narrow.", "In its magnetic order, a distortion strains the crystal by up to 0.6% and shifts atoms by up to 0.05 Å, which is averaged out in the structure that is given."]}, "run_times": {"this_property": ["HSE06 single point with band energies (132 atoms, 4 k-points, bands at 2 k-points, spin-polarised): 2.9 min on 32 vCPUs (AMD EPYC)."]}}